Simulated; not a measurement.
{"material": "LaGaO₃/Sr₀.₅Pb₀.₅TiO₃ on KTaO₃(001)", "family": "junctions of perovskite oxides", "design": {"substrate": "KTaO3", "face": "001", "first": "LaGaO3", "second": "Sr0.5Pb0.5TiO3"}, "junction": "LaGaO₃/Sr₀.₅Pb₀.₅TiO₃ on KTaO₃(001)", "structure": "perovskite", "substrate": "KTaO₃", "face": "(001)", "method": {"program": "dft", "version": "0.2.0 for most permittivities and relaxations of superlattices", "settings": "PAW at 520 eV. Each layer is relaxed in r²SCAN as a strained bulk crystal. Its band edges are those of a dielectric-dependent hybrid, which is PBE0 with its share of exact exchange set once to the inverse of the layer's electronic permittivity in r²SCAN. r²SCAN adds the shifts from a finer k-mesh and from spin–orbit coupling. The potentials at the atoms of an r²SCAN superlattice line up the two layers, whose middles are held while the interfaces relax, and the barriers are the mean of its two interfaces'."}, "check_against_measurements": {"summary": "The barrier for holes was compared with five measured junctions (Schafranek et al., 2011; Treske et al., 2015; Baniecki et al., 2017; Kim et al., 2019; Hoffmann et al., 2026), which are too few for a verdict. Two of the five are photoemission values that their authors think 0.3 and 0.4 eV too small, and two more junctions were left out since laboratories disagree. Its mean error was 0.58 eV in a value, more than the measured values' mean size of 0.34 eV, and 0.43 eV in a change between two junctions, which beats predicting no change (0.73 eV) only through one of the five. Two barriers calculated as 1.1 eV were measured as 0.16 and 0.30 eV, and one calculated as −0.54 eV as 0.15 eV. HSE06, which hadn't been chosen beforehand, did better on the same five, with 0.37 eV in a value and 0.16 eV in a change. The barrier for electrons did worse than predicting no change, with a mean error of 1.2 eV on six junctions, whose values were derived from valence offsets and gaps, or from tunnelling fits that their authors call underestimates (Kim et al., 2017 and 2019; Cho et al., 2021). Alloys and the gaps are unchecked.", "properties": {"barrier for holes": {"bar": "missed, with too few cases, an error in a change of 0.43 eV, against a bar of 0.35 and 0.73 for predicting no change, and an error in a value of 0.58 eV, against a bar of 0.17", "least_change_taken_as_resolved": "0.75 eV"}}, "failed": {"barrier for electrons": "an error in a change of 0.83 eV, against a bar of 0.13 and 0.27 for predicting no change"}}, "warnings": "An alloy is one small ordered cell, the interfaces are undoped, and the atoms don't vibrate. Whether a layer could be grown, or would relax its strain, separate or take another structure, is untested. Each bulk layer keeps a centre of inversion, so a ferroelectric is calculated unpolarised. The superlattice's free planes can polarise. In five junctions with a titanate, barring their moves in the plane changed the r²SCAN line-up by up to 0.05 eV. Relaxed in the DFT code's r²SCAN, eleven alloys' lattice constants lay from 0.1% below to 0.8% above the interpolated ones, so an alloy's strains can be out by that much. Two B cations in equal amounts are in rock-salt order, whose gap may be far from a random alloy's. The layers share an AO plane at one interface and a BO₂ plane at the other, and the barriers are the mean of the two. Those planes leave no charge even where the cations' valences differ, so any electron gas is left out.", "definitions": "The barrier for electrons is the second layer's conduction edge less the first's, and that for holes is the first's valence edge less the second's. Of the four methods, the last is the result, and the only one that the check against measurements speaks of. The substrate only sets the lattice in the plane. Strain is positive under tension, against a lattice that in an alloy is interpolated linearly between calculated ones.", "barriers_from_the_first_layer_into_the_second_eV": {"r²SCAN": {"electrons": -1.767, "holes": -0.435}, "HSE06": {"electrons": -1.624, "holes": -0.774}, "dielectric-dependent hybrid": {"electrons": -1.801, "holes": -1.014}, "that hybrid with spin–orbit coupling": {"electrons": -1.823, "holes": -1.021}}, "calculated_alignment": "straddling (type I)", "layers": [{"material": "LaGaO₃", "is_an_ordered_model_of_an_alloy": false, "strains_along_the_cell_vectors_in_the_plane_percent": [2.43, 2.43], "principal_strains_in_the_plane_percent": [2.43, 2.43], "strain_along_the_growth_percent": -2.09, "mean_bonds_A": {"Ga–O": 2.003}, "mean_B_O_B_angles_degrees": {"in the plane": 159.7, "across the plane": 154.8}, "electronic_permittivity_r2scan": 4.65, "share_of_exact_exchange": 0.215, "orbitals_of_the_edges_r2scan": {"valence": {"O 2p": 0.937, "La 5p": 0.015, "La 5d": 0.034, "La 4f": 0.009}, "conduction": {"O 2s": 0.249, "O 2p": 0.103, "Ga 4s": 0.511, "La 5s": 0.013, "La 6s": 0.079, "La 5d": 0.039, "La 4f": 0.006}}, "gap_eV": {"r²SCAN": 4.064, "HSE06": 5.085, "dielectric-dependent hybrid": 5.462, "that hybrid with spin–orbit coupling": 5.462}, "structure_before_relaxing_A": {"symbols": ["O", "O", "O", "O", "O", "O", "O", "O", "O", "O", "O", "O", "Ga", "Ga", "Ga", "Ga", "La", "La", "La", "La"], "cell": [[5.643, 0.0, 0.0], [0.0, 5.643, 0.0], [0.0, 0.0, 7.678477]], "positions": [[1.269675, 1.551825, -0.191984], [4.091175, 1.269675, 0.191984], [1.551825, 4.373325, -0.191984], [4.373325, 4.091175, 0.191984], [0.282117, 0.0, 1.919619], [2.539383, 2.8215, 1.919619], [1.269675, 1.551825, 4.031223], [4.091175, 1.269675, 3.647254], [1.551825, 4.373325, 4.031223], [4.373325, 4.091175, 3.647254], [-0.282117, 0.0, 5.758858], [3.103617, 2.8215, 5.758858], [0.0, 0.0, 0.0], [2.8215, 2.8215, 0.0], [0.0, 0.0, 3.839239], [2.8215, 2.8215, 3.839239], [2.8215, 0.0, 1.919619], [0.0, 2.8215, 1.919619], [2.8215, 0.0, 5.758858], [0.0, 2.8215, 5.758858]]}, "structure_after_relaxing_A": {"symbols": ["O", "O", "O", "O", "O", "O", "O", "O", "O", "O", "O", "O", "Ga", "Ga", "Ga", "Ga", "La", "La", "La", "La"], "cell": [[5.643, 0.0, 0.0], [0.0, 5.643, 0.0], [0.0, 0.0, 7.627443]], "positions": [[1.272395, 1.555254, 7.330544], [4.093895, 1.266246, 0.296899], [1.549105, 4.376754, 7.330544], [4.370605, 4.087746, 0.296899], [0.419574, 0.077265, 1.906861], [2.401926, 2.898765, 1.906861], [1.272395, 1.555254, 4.11062], [4.093895, 1.266246, 3.516823], [1.549105, 4.376754, 4.11062], [4.370605, 4.087746, 3.516823], [5.223426, -0.077265, 5.720582], [3.241074, 2.744235, 5.720582], [0.0, -0.0, 0.0], [2.8215, 2.8215, 0.0], [0.0, -0.0, 3.813721], [2.8215, 2.8215, 3.813721], [2.85151, -0.150798, 1.906861], [-0.03001, 2.670702, 1.906861], [2.79149, 0.150798, 5.720582], [0.03001, 2.972298, 5.720582]]}}, {"material": "Sr₀.₅Pb₀.₅TiO₃", "is_an_ordered_model_of_an_alloy": true, "strains_along_the_cell_vectors_in_the_plane_percent": [1.79, 1.79], "principal_strains_in_the_plane_percent": [1.79, 1.79], "strain_along_the_growth_percent": -1.26, "mean_bonds_A": {"Ti–O": 1.979}, "mean_B_O_B_angles_degrees": {"in the plane": 173.8, "across the plane": 171.5}, "electronic_permittivity_r2scan": 6.56, "share_of_exact_exchange": 0.152, "orbitals_of_the_edges_r2scan": {"valence": {"O 2p": 0.749, "Pb 6s": 0.248}, "conduction": {"O 2p": 0.006, "Ti 3d": 0.993}}, "gap_eV": {"r²SCAN": 1.862, "HSE06": 2.687, "dielectric-dependent hybrid": 2.646, "that hybrid with spin–orbit coupling": 2.618}, "structure_before_relaxing_A": {"symbols": ["O", "O", "O", "O", "O", "O", "O", "O", "O", "O", "O", "O", "Ti", "Ti", "Ti", "Ti", "Sr", "Pb", "Sr", "Pb"], "cell": [[5.643, 0.0, 0.0], [0.0, 5.643, 0.0], [0.0, 0.0, 7.757182]], "positions": [[1.269675, 1.551825, -0.193939], [4.091175, 1.269675, 0.193939], [1.551825, 4.373325, -0.193939], [4.373325, 4.091175, 0.193939], [0.282136, 0.0, 1.939295], [2.539364, 2.8215, 1.939295], [1.269675, 1.551825, 4.07253], [4.091175, 1.269675, 3.684651], [1.551825, 4.373325, 4.07253], [4.373325, 4.091175, 3.684651], [-0.282136, 0.0, 5.817886], [3.103636, 2.8215, 5.817886], [0.0, 0.0, 0.0], [2.8215, 2.8215, 0.0], [0.0, 0.0, 3.878591], [2.8215, 2.8215, 3.878591], [2.8215, 0.0, 1.939295], [0.0, 2.8215, 1.939295], [2.8215, 0.0, 5.817886], [0.0, 2.8215, 5.817886]]}, "structure_after_relaxing_A": {"symbols": ["O", "O", "O", "O", "O", "O", "O", "O", "O", "O", "O", "O", "Ti", "Ti", "Ti", "Ti", "Sr", "Pb", "Sr", "Pb"], "cell": [[5.643, 0.0, 0.0], [0.0, 5.643, 0.0], [0.0, 0.0, 7.741387]], "positions": [[1.424603, 1.39687, 7.629526], [4.214669, 1.393126, 0.099387], [1.428331, 4.249874, 7.642], [4.218397, 4.24613, 0.111861], [0.151615, 0.008432, 1.935347], [2.684405, 2.812428, 1.935347], [1.424603, 1.39687, 3.982554], [4.214669, 1.393126, 3.771306], [1.428331, 4.249874, 3.97008], [4.218397, 4.24613, 3.758833], [5.491385, -0.008432, 5.80604], [2.958595, 2.830572, 5.80604], [0.0, 0.0, -0.0], [2.8215, 2.8215, 0.0], [0.0, 0.0, 3.870693], [2.8215, 2.8215, 3.870693], [2.808075, 0.000904, 1.935347], [-0.037243, 2.822831, 1.935347], [2.834925, -0.000904, 5.80604], [0.037243, 2.820169, 5.80604]]}}], "superlattice": {"thicknesses_A": {"LaGaO₃": 21.0, "Sr₀.₅Pb₀.₅TiO₃": 25.2}, "atoms_held": [1, 3, 6, 8, 11, 14, 17, 20, 23, 26, 29, 31, 34, 36, 39, 42, 45, 48, 51, 53, 56, 59, 63, 66, 70, 73, 76, 79, 82, 85, 89, 92, 95, 98, 102, 105, 108, 111, 115, 118], "structure_before_relaxing_A": {"symbols": ["O", "O", "O", "O", "O", "O", "O", "O", "O", "O", "O", "O", "O", "O", "O", "O", "O", "O", "O", "O", "O", "O", "O", "O", "O", "O", "O", "O", "O", "O", "O", "O", "O", "Ga", "Ga", "Ga", "Ga", "Ga", "Ga", "Ga", "Ga", "Ga", "Ga", "Ga", "La", "La", "La", "La", "La", "La", "La", "La", "La", "La", "La", "O", "O", "O", "O", "O", "O", "O", "O", "O", "O", "O", "O", "O", "O", "O", "O", "O", "O", "O", "O", "O", "O", "O", "O", "O", "O", "O", "O", "O", "O", "O", "O", "O", "O", "O", "O", "O", "O", "O", "Ti", "Ti", "Ti", "Ti", "Ti", "Ti", "Ti", "Ti", "Ti", "Ti", "Ti", "Ti", "Ti", "Sr", "Sr", "Sr", "Pb", "Pb", "Pb", "Sr", "Sr", "Sr", "Sr", "Pb", "Pb", "Pb"], "cell": [[5.643, 0.0, 0.0], [0.0, 5.643, 0.0], [0.0, 0.0, 46.134976]], "positions": [[1.272395, 1.555254, 45.838077], [1.272395, 1.555254, 7.330544], [1.272395, 1.555254, 14.957987], [4.093895, 1.266246, 7.924342], [4.093895, 1.266246, 15.551785], [1.549105, 4.376754, 45.838077], [1.549105, 4.376754, 7.330544], [1.549105, 4.376754, 14.957987], [4.370605, 4.087746, 7.924342], [4.370605, 4.087746, 15.551785], [0.419574, 0.077265, 1.906861], [0.419574, 0.077265, 9.534304], [0.419574, 0.077265, 17.161747], [2.401926, 2.898765, 1.906861], [2.401926, 2.898765, 9.534304], [2.401926, 2.898765, 17.161747], [1.272395, 1.555254, 4.11062], [1.272395, 1.555254, 11.738063], [1.272395, 1.555254, 19.365506], [4.093895, 1.266246, 3.516823], [4.093895, 1.266246, 11.144266], [4.093895, 1.266246, 18.771709], [1.549105, 4.376754, 4.11062], [1.549105, 4.376754, 11.738063], [1.549105, 4.376754, 19.365506], [4.370605, 4.087746, 3.516823], [4.370605, 4.087746, 11.144266], [4.370605, 4.087746, 18.771709], [5.223426, 5.565735, 5.720582], [5.223426, 5.565735, 13.348025], [3.241074, 2.744235, 5.720582], [3.241074, 2.744235, 13.348025], [3.241074, 2.744235, 20.975468], [-0.0, -0.0, 0.0], [-0.0, -0.0, 7.627443], [-0.0, -0.0, 15.254886], [2.8215, 2.8215, 7.627443], [2.8215, 2.8215, 15.254886], [-0.0, -0.0, 3.813721], [-0.0, -0.0, 11.441164], [-0.0, -0.0, 19.068607], [2.8215, 2.8215, 3.813721], [2.8215, 2.8215, 11.441164], [2.8215, 2.8215, 19.068607], [2.85151, 5.492202, 1.906861], [2.85151, 5.492202, 9.534304], [2.85151, 5.492202, 17.161747], [5.61299, 2.670702, 1.906861], [5.61299, 2.670702, 9.534304], [5.61299, 2.670702, 17.161747], [2.79149, 0.150798, 5.720582], [2.79149, 0.150798, 13.348025], [0.03001, 2.972298, 5.720582], [0.03001, 2.972298, 13.348025], [0.03001, 2.972298, 20.975468], [1.424603, 1.39687, 22.798954], [1.424603, 1.39687, 30.540341], [1.424603, 1.39687, 38.281728], [4.214669, 1.393126, 23.010202], [4.214669, 1.393126, 30.751589], [4.214669, 1.393126, 38.492976], [4.214669, 1.393126, 0.099387], [1.428331, 4.249874, 22.811428], [1.428331, 4.249874, 30.552815], [1.428331, 4.249874, 38.294202], [4.218397, 4.24613, 23.022676], [4.218397, 4.24613, 30.764063], [4.218397, 4.24613, 38.50545], [4.218397, 4.24613, 0.111861], [0.151615, 0.008432, 24.846162], [0.151615, 0.008432, 32.587549], [0.151615, 0.008432, 40.328936], [2.684405, 2.812428, 24.846162], [2.684405, 2.812428, 32.587549], [2.684405, 2.812428, 40.328936], [1.424603, 1.39687, 26.893369], [1.424603, 1.39687, 34.634756], [1.424603, 1.39687, 42.376143], [4.214669, 1.393126, 26.682121], [4.214669, 1.393126, 34.423508], [4.214669, 1.393126, 42.164895], [1.428331, 4.249874, 26.880895], [1.428331, 4.249874, 34.622282], [1.428331, 4.249874, 42.363669], [4.218397, 4.24613, 26.669648], [4.218397, 4.24613, 34.411035], [4.218397, 4.24613, 42.152422], [5.491385, 5.634568, 20.975468], [5.491385, 5.634568, 28.716855], [5.491385, 5.634568, 36.458242], [5.491385, 5.634568, 44.199629], [2.958595, 2.830572, 28.716855], [2.958595, 2.830572, 36.458242], [2.958595, 2.830572, 44.199629], [-0.0, -0.0, 22.910815], [-0.0, -0.0, 30.652202], [-0.0, -0.0, 38.393589], [2.8215, 2.8215, 22.910815], [2.8215, 2.8215, 30.652202], [2.8215, 2.8215, 38.393589], [2.8215, 2.8215, 0.0], [-0.0, -0.0, 26.781508], [-0.0, -0.0, 34.522895], [-0.0, -0.0, 42.264282], [2.8215, 2.8215, 26.781508], [2.8215, 2.8215, 34.522895], [2.8215, 2.8215, 42.264282], [2.808075, 0.000904, 24.846162], [2.808075, 0.000904, 32.587549], [2.808075, 0.000904, 40.328936], [5.605757, 2.822831, 24.846162], [5.605757, 2.822831, 32.587549], [5.605757, 2.822831, 40.328936], [2.834925, 5.642096, 20.975468], [2.834925, 5.642096, 28.716855], [2.834925, 5.642096, 36.458242], [2.834925, 5.642096, 44.199629], [0.037243, 2.820169, 28.716855], [0.037243, 2.820169, 36.458242], [0.037243, 2.820169, 44.199629]]}, "structure_after_relaxing_A": {"symbols": ["O", "O", "O", "O", "O", "O", "O", "O", "O", "O", "O", "O", "O", "O", "O", "O", "O", "O", "O", "O", "O", "O", "O", "O", "O", "O", "O", "O", "O", "O", "O", "O", "O", "Ga", "Ga", "Ga", "Ga", "Ga", "Ga", "Ga", "Ga", "Ga", "Ga", "Ga", "La", "La", "La", "La", "La", "La", "La", "La", "La", "La", "La", "O", "O", "O", "O", "O", "O", "O", "O", "O", "O", "O", "O", "O", "O", "O", "O", "O", "O", "O", "O", "O", "O", "O", "O", "O", "O", "O", "O", "O", "O", "O", "O", "O", "O", "O", "O", "O", "O", "O", "Ti", "Ti", "Ti", "Ti", "Ti", "Ti", "Ti", "Ti", "Ti", "Ti", "Ti", "Ti", "Ti", "Sr", "Sr", "Sr", "Pb", "Pb", "Pb", "Sr", "Sr", "Sr", "Sr", "Pb", "Pb", "Pb"], "cell": [[5.643, 0.0, 0.0], [0.0, 5.643, 0.0], [0.0, 0.0, 46.134976]], "positions": [[1.457408, 1.399811, 45.984365], [1.272395, 1.555254, 7.330544], [1.261954, 1.563825, 14.954178], [4.093895, 1.266246, 7.924342], [4.082127, 1.255755, 15.551872], [1.453673, 4.215117, 46.02733], [1.549105, 4.376754, 7.330544], [1.554142, 4.383767, 14.963047], [4.370605, 4.087746, 7.924342], [4.372567, 4.085973, 15.556102], [0.375369, 0.072559, 1.914746], [0.419574, 0.077265, 9.534304], [0.40851, 0.08131, 17.155609], [2.468028, 2.832617, 1.925705], [2.401926, 2.898765, 9.534304], [2.417017, 2.883097, 17.153059], [1.251797, 1.578946, 4.097675], [1.272395, 1.555254, 11.738063], [1.236502, 1.567123, 19.338743], [4.07454, 1.249749, 3.53511], [4.093895, 1.266246, 11.144266], [4.108804, 1.28798, 18.808242], [1.577291, 4.401802, 4.0793], [1.549105, 4.376754, 11.738063], [1.478423, 4.311326, 19.315071], [4.395357, 4.065308, 3.518821], [4.370605, 4.087746, 11.144266], [4.347486, 4.093835, 18.817713], [5.228886, 5.558329, 5.719622], [5.223426, 5.565735, 13.348025], [3.238167, 2.747986, 5.724983], [3.241074, 2.744235, 13.348025], [3.151683, 2.786532, 21.004453], [0.007975, -0.081594, -0.001908], [0.0, 0.0, 7.627443], [-0.003765, 0.003917, 15.253963], [2.8215, 2.8215, 7.627443], [2.824025, 2.820302, 15.254005], [-0.012907, 0.012453, 3.813656], [0.0, 0.0, 11.441164], [0.010019, 0.001484, 19.060129], [2.834468, 2.833874, 3.828596], [2.8215, 2.8215, 11.441164], [2.792586, 2.806745, 19.06187], [2.824301, 5.554697, 1.898162], [2.85151, 5.492202, 9.534304], [2.850501, 5.494059, 17.179634], [5.630527, 2.715722, 1.887161], [5.61299, 2.670702, 9.534304], [5.618916, 2.682451, 17.170491], [2.789783, 0.159777, 5.721924], [2.79149, 0.150798, 13.348025], [0.032235, 2.981612, 5.719196], [0.03001, 2.972298, 13.348025], [0.008419, 2.97106, 20.912862], [1.29786, 1.467775, 22.673964], [1.424603, 1.39687, 30.540341], [1.402336, 1.476607, 38.284663], [4.164461, 1.315774, 23.054433], [4.214669, 1.393126, 30.751589], [4.17047, 1.411635, 38.50845], [4.211933, 1.410382, 0.267324], [1.473037, 4.252671, 22.701187], [1.428331, 4.249874, 30.552815], [1.439983, 4.325051, 38.291041], [4.273186, 4.145601, 23.069541], [4.218397, 4.24613, 30.764063], [4.233997, 4.27502, 38.494235], [4.22124, 4.214796, 0.2922], [0.21125, 0.051831, 24.838873], [0.151615, 0.008432, 32.587549], [0.160456, 0.10817, 40.340668], [2.614867, 2.822028, 24.833472], [2.684405, 2.812428, 32.587549], [2.660083, 2.865665, 40.33457], [1.446294, 1.435869, 26.912194], [1.424603, 1.39687, 34.634756], [1.434672, 1.451756, 42.406074], [4.209602, 1.453549, 26.647128], [4.214669, 1.393126, 34.423508], [4.195923, 1.433645, 42.135929], [1.416772, 4.292131, 26.888457], [1.428331, 4.249874, 34.622282], [1.422509, 4.299329, 42.390597], [4.214457, 4.309165, 26.650583], [4.218397, 4.24613, 34.411035], [4.203558, 4.290084, 42.161363], [5.349714, 5.551673, 21.010448], [5.480545, 5.722351, 28.711362], [5.491385, 5.634568, 36.458242], [5.420648, 5.737845, 44.206892], [2.972862, 2.850597, 28.716557], [2.958595, 2.830572, 36.458242], [3.033382, 2.842468, 44.209628], [-0.038882, 0.120469, 22.87875], [0.0, 0.0, 30.652202], [-0.001596, -0.151464, 38.401696], [2.833641, 2.938921, 22.884828], [2.8215, 2.8215, 30.652202], [2.828402, 2.708374, 38.401361], [2.783264, 2.782747, -0.025918], [0.009101, -0.141343, 26.765101], [0.0, 0.0, 34.522895], [-0.014524, -0.19173, 42.304722], [2.82078, 2.710622, 26.773335], [2.8215, 2.8215, 34.522895], [2.838192, 2.699599, 42.260562], [2.808691, -0.027562, 24.854585], [2.808075, 0.000904, 32.587549], [2.801548, -0.122407, 40.335003], [5.638432, 2.742463, 24.869512], [5.605757, 2.822831, 32.587549], [5.659046, 2.552918, 40.33123], [2.794735, 5.758757, 20.931612], [2.838283, 5.576096, 28.725896], [2.834925, 5.642096, 36.458242], [2.8224, 5.545397, 44.206424], [0.022557, 2.665937, 28.738492], [0.037243, 2.820169, 36.458242], [0.021792, 2.569288, 44.194286]]}}, "run_times": ["r²SCAN relaxation of a strained layer in the DFT code, 4 runs (20 atoms): 38 to 43 s each on 16 vCPUs (AMD EPYC, Intel Xeon).", "r²SCAN bands and permittivity of a strained layer in the DFT code, 2 runs (20 atoms): 69 to 108 s each on 16 vCPUs (AMD EPYC, Intel Xeon).", "r²SCAN, HSE06, dielectric-dependent hybrid and spin–orbit levels of a strained layer in the DFT code, 2 runs (20 atoms): 101 to 169 s each on 16 vCPUs (AMD EPYC).", "r²SCAN relaxation of the superlattice (120 atoms): 223 s on 16 vCPUs (AMD EPYC)."]}